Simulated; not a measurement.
{"step": "HBr* + O* → OH* + Br*", "face": "Mo(321)", "about": "Part of a network of reactions for the thermal atomic layer deposition of Mo on itself. The slab was cut from the crystal at rev-vdW-DF2's lattice (a = 3.149 Å), and is 8.2 Å thick, with its lowest 45% of atoms held. It has narrow (110) terraces, between close-packed steps. In rev-vdW-DF2's tests of this slab with Cl, CO and an adatom, a finer k-mesh than the energies' moved an energy of adsorption by up to 0.02 eV (0.9%), a wider cell (where the site was the same) by 0.010 eV (0.5%), and more held layers by 0.007 eV (0.4%), where the percentages are of those energies' mean size.", "method": "Plane-wave PAW DFT in our DFT code. rev-vdW-DF2 made the structures and vibrations, from starts that learned potentials proposed, and r²SCAN+rVV10, optB88-vdW and RPBE are single points on those structures. optB88-vdW is close kin to rev-vdW-DF2, so their agreement shows little, and RPBE has no dispersion, so it binds large fragments too weakly. A star marks what is adsorbed. Each fragment is alone in its cell on a clean face, where a film that grows is crowded and rough. Energies are electronic, with no zero-point energy unless they say so. The slab is Mo66, with its lowest 30 atoms held, in a cell of 1.11 nm² by 25 Å, with a dipole correction. Its k-mesh is 2×2 shifted for structures and 3×3 for energies, which are extrapolated from a Gaussian smearing of 0.2 eV. Each energy had a search for lower electronic states. rev-vdW-DF2's also tested for a magnet, and the other methods have spin only where it found one. Wavenumbers are with the slab held still, so by the reduced mass the stretch of a bond to one of its atoms is too low, by up to about half where that atom is much the lighter. Reactants and products are each at their lowest found, and apart, from runs that aren't among those timed here. Atoms count as bonded within 1.22 times the sum of their covalent radii plus 0.1 Å, and hollows of different stacking aren't told apart.", "search": "The learned potential PET-MAD began 18 scans and 40 guesses with the bonds half made, and refined the lowest, which it also tried at 24 other places. Another learned potential climbed from 32 copies of the lowest tops. DFT tried 4 of the lowest paths, and a lower one may exist. Moves between sites and conformers are taken to be faster than the step. One calculator jumped between all these structures, which is the likely cause of any warning on its trajectory's energy.", "known_errors": ["Against 15 barriers of small molecules on Ru, Rh, Ir and NiAl, derived from measurements (three are those of functionals that match molecular beams, one of them RPBE), the mean absolute error was 0.41 eV (46% of the mean size) in rev-vdW-DF2, 0.50 (55%) in r²SCAN+rVV10, 0.35 (39%) in optB88-vdW and 0.16 (18%) in RPBE. On average rev-vdW-DF2 put the 7 from the gas 0.56 eV (77%) too low, the 5 splittings on the surface 0.29 eV (31%) too low and the 3 recombinations 0.28 eV (22%) too high. In rev-vdW-DF2, 29 differences between them of over 0.2 eV (0.87 on average) were 58% off, and 86% had the right sign. So rev-vdW-DF2 missed our pass mark (0.2 eV and 25%, with differences under 50% off and 85% right in sign). RPBE met it. Trends between faces are barely tested. No measured case had a halogen, a precursor or a large ligand, or was on Mo or a silicide.", "A random 162 steps were searched again on PET-MAD alone, about three times as hard and from another seed. In rev-vdW-DF2 its top was over 0.1 eV lower (about 14% of a typical barrier) in 24, and that much higher in 11. Only 10 of the lower ones were converged saddles that lead to the products, and those were at most 0.5 eV lower.", "As a test of the program alone, VASP made r²SCAN+rVV10 single points on the same structures for 1099 steps of smaller fragments without spin. Its barriers differed from our DFT code's by a mean 0.004 eV (0.6% of their mean size), and by at most 0.03."], "outcome": "The top is a saddle that was converged on DFT's forces, with a negative curvature along its mode. DFT relaxations from its two sides gave the structures before and after it. Those could stop at 0.05 eV/Å, so either may be a shelf and no true minimum.", "top_above_the_reactants_eV": {"rev-vdW-DF2": 0.09, "r²SCAN+rVV10": 0.1, "optB88-vdW": 0.05, "RPBE": -0.12, "range": "0.22 eV, of values near zero (0.05 eV without RPBE)"}, "reaction_energy_eV": {"rev-vdW-DF2": -1.95, "r²SCAN+rVV10": -2.14, "optB88-vdW": -1.99, "RPBE": -2.11, "range": "0.19 eV, 9% of their mean size (0.19 eV without RPBE)", "signs": "agree"}, "rates": {"about": "By transition-state theory, at kT/h over the highest in free energy of the top and the two sides, with no tunnelling, diffusion or count of equivalent paths. Where two fragments meet, a constant is per site, and is to be multiplied by both coverages. The adsorbate's atoms vibrate harmonically on a rigid slab, with imaginary modes and those under 50 cm⁻¹ raised to that, which understates the entropy of what is loosely bound.", "°C": [200, 300, 400], "forward": {"rev-vdW-DF2_zero_point_change_to_the_top_eV": 0.01, "rev-vdW-DF2_prefactor_over_the_top_at_300_°C_per_s": "3.4e+12", "log10_rate_constant_per_s": {"rev-vdW-DF2": [11.4, 11.7, 11.8], "r²SCAN+rVV10": [11.4, 11.6, 11.7], "optB88-vdW": [11.9, 12.0, 12.1], "RPBE": [13.0, 13.1, 13.1], "range": [1.6, 1.5, 1.4], "range_without_RPBE": [0.5, 0.4, 0.4]}}, "backward": {"rev-vdW-DF2_zero_point_change_to_the_top_eV": -0.11, "rev-vdW-DF2_prefactor_over_the_top_at_300_°C_per_s": "5.2e+12", "log10_rate_constant_per_s": {"rev-vdW-DF2": [-7.8, -4.2, -1.7], "r²SCAN+rVV10": [-10.0, -6.0, -3.2], "optB88-vdW": [-7.8, -4.2, -1.7], "RPBE": [-8.0, -4.2, -1.6], "range": [2.2, 1.8, 1.6], "range_without_RPBE": [2.2, 1.8, 1.5]}}}, "in_rev-vdW-DF2": {"apart": {"HBr*": "Br to 2 Mo", "O*": "O to 3 Mo", "Br*": "Br to 2 Mo", "OH*": "O to 2 Mo"}, "along_the_path": {"before": {"eV_against_the_top_on_the_structures_mesh": -0.06, "parting_Br1–H2_Å": 1.47, "forming_H2–O3_Å": 3.78, "bonded": "Br to 1 Mo; O to 2 Mo"}, "top": {"eV_against_the_top_on_the_structures_mesh": 0.0, "parting_Br1–H2_Å": 1.47, "forming_H2–O3_Å": 2.3, "bonded": "Br to 1 Mo; O to 2 Mo"}, "after": {"eV_against_the_top_on_the_structures_mesh": -1.86, "parting_Br1–H2_Å": 3.1, "forming_H2–O3_Å": 0.97, "bonded": "Br to 2 Mo; O to 2 Mo"}}, "at_the_top": {"bonds_to_the_slab_Å": {"Br1–Mo(s)": [2.82], "O3–Mo(s)": [1.93, 1.98]}, "own_bonds_Å": {"Br1–H2": 1.47}, "bader_charge_e": -1.01, "bader_charges_e": {"Br1": -0.16, "H2": 0.19, "O3": -1.04}, "work_function_eV": {"clean": 4.45, "with_it": 4.27}, "d_band_centre_of_the_bonded_atoms_when_clean_eV": -0.15, "largest_move_of_a_slab_atom_Å": 0.12, "wavenumbers_cm-1": "30i 19 81 162 246 327 478 570 2186", "structure_Å": "Br1 0.00 0.00 2.82; H2 1.13 -0.93 2.75; O3 2.40 -2.37 1.48; Mo(s) -0.63 0.21 0.08; Mo(s) 1.30 -1.61 0.09; Mo(s) 3.30 -3.50 0.12"}}, "notes": ["In RPBE the top lies below the reactants or the products, so the barrier is only the rise to the higher of those."], "run_times": ["a search for a fragment's poses with the learned potential PET-MAD (68 atoms): 85 s on 16 vCPUs (AMD EPYC).", "a search for a step's saddles with the learned potential PET-MAD (69 atoms): 1,241 s on 16 vCPUs (Intel Xeon).", "rev-vdW-DF2 search for a saddle and its ends in our DFT code, with the learned potential PET-MAD choosing the steps, 2 runs (69 atoms): 663 to 760 s each on 16 vCPUs (AMD EPYC, Intel Xeon).", "rev-vdW-DF2 relaxation of a slab in our DFT code (66 atoms): 29 s on 16 vCPUs (AMD EPYC).", "rev-vdW-DF2 single point on a slab in our DFT code, with a search for lower electronic states, 3 runs (66 to 69 atoms): 16 to 583 s each on 16 vCPUs (AMD EPYC, Intel Xeon).", "r²SCAN+rVV10 single point on a slab in our DFT code, with a search for lower electronic states, 2 runs (66 to 69 atoms): 117 to 167 s each on 16 vCPUs (AMD EPYC).", "optB88-vdW single point on a slab in our DFT code, with a search for lower electronic states, 2 runs (66 to 69 atoms): 36 to 46 s each on 16 vCPUs (AMD EPYC).", "RPBE single point on a slab in our DFT code, with a search for lower electronic states, 2 runs (66 to 69 atoms): 34 to 38 s each on 16 vCPUs (AMD EPYC).", "searches for saddles and their ends with a learned potential, and not DFT (69 atoms): 29 s on one shared H100.", "rev-vdW-DF2 force constants of an adsorbate by finite differences in our DFT code (69 atoms): 279 s on 16 vCPUs (Intel Xeon)."]}